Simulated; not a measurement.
{"formula": "YIr2Ge2", "space_group": "P4/nmm", "property": "electric field gradients and quadrupole couplings", "method": {"name": "r²SCAN", "program": "dft", "known_error": "These runs use's own PAW data, which differ from the ground state's."}, "notes": ["The gradients are for atoms at rest. Vzz is the tensor's principal value of largest size. A coupling is the size of eQVzz/h, for the isotope's tabulated quadrupole moment Q (Stone, IAEA, INDC(NDS)-0833, 2021). A site's number counts its element's sites in the structure's order.", "Spin–orbit coupling is left out, which can move the gradients at and beside Ir. In our tests it moved some heavy elements' by next to nothing, and Bi's in Bi₂Se₃ by over half."], "caution": "Some of these results are doubtful; see the notes after them.", "structure": {"origin_choice": 2, "cell": {"a": 4.195, "c": 10.07}, "sites": [["Y", "2c", 0.25, 0.25, 0.2527], ["Ir", "2a", 0.75, 0.25, 0], ["Ir", "2c", 0.25, 0.25, 0.6293], ["Ge", "2b", 0.75, 0.25, 0.5], ["Ge", "2c", 0.25, 0.25, 0.8679]], "relaxed_in": "r²SCAN", "starting_structure": "a calculated one from the Alexandria database"}, "values": {"sites": {"Y": {"Vzz_1e21_V_per_m2": 2.83, "asymmetry": 0.0}, "Ir1": {"Vzz_1e21_V_per_m2": 9.0, "asymmetry": 0.0, "Vzz_axis": "along c", "isotope": "191Ir", "quadrupole_coupling_size_MHz": 177, "highest_NQR_line_MHz": 88.7}, "Ir2": {"Vzz_1e21_V_per_m2": -4.11, "asymmetry": 0.0, "Vzz_axis": "along c (towards a neighbouring Ge)", "isotope": "191Ir", "quadrupole_coupling_size_MHz": 81.1, "highest_NQR_line_MHz": 40.6}, "Ge1": {"Vzz_1e21_V_per_m2": -4.09, "asymmetry": 0.0, "isotope": "73Ge", "quadrupole_coupling_size_MHz": 19.4, "highest_NQR_line_MHz": 3.23}, "Ge2": {"Vzz_1e21_V_per_m2": -5.99, "asymmetry": 0.0, "isotope": "73Ge", "quadrupole_coupling_size_MHz": 28.4, "highest_NQR_line_MHz": 4.73}}}, "ground_state": {"method": "r²SCAN", "program": "dft", "energy_above_hull_meV_per_atom": 8, "magnetic_order": "none"}, "notes_on_the_results": {"notes": ["By Löwdin's projections in the DFT code, Ir1's d orbitals hold 8.11 electrons, and dxy + dx²−y² − (dxz + dyz)/2 − dz² is −0.19, with z along the axis of Vzz; Ir2's d orbitals hold 8.16 electrons, and dxy + dx²−y² − (dxz + dyz)/2 − dz² is −0.04, with z along the axis of Vzz. These counts move charge from anions to cations, so they compare only between sites with like neighbours, and to about 0.03 electron. A positive imbalance makes Vzz more positive, but uneven p orbitals, which aren't counted, often outweigh it.", "The gradient at Ir1 and Ir2 is less sure than the known error says.", "At Y, Ge1 and Ge2, a coarser mesh of k-points may change the gradient by up to a quarter, or by 0.04 × 10²¹ V/m² where it is small.", "The remaining notes are on the crystal's structure and ground state.", "An estimate puts this formula's other structure higher. It rests on a stored DFT result in the DFT code's r²SCAN."]}, "run_times": {"this_property": ["r²SCAN single point with electric field gradients (10 atoms, 2,250 k-points): 55 s on 4 vCPUs (Intel Xeon).", "r²SCAN single point with electric field gradients on a coarser k-mesh as a check (10 atoms, 1,024 k-points): 45 s on 4 vCPUs (Intel Xeon).", "r²SCAN single point (10 atoms, 486 k-points): 28 s on 4 vCPUs (AMD EPYC).", "Together these used 8.5 vCPU-minutes."]}}